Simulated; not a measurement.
{"formula": "NbPN3", "space_group": "Amm2", "property": "relaxed structure and formation energy", "method": {"name": "r²SCAN", "program": "dft", "known_error": "On compounds other than oxides and halides in our tests, it missed measured formation enthalpies by 0.06 eV per atom and volumes by 1.6% on average. Its competing phases and elements may have used any of our builds. Put on one zero, their energies agreed within 0.13 meV per atom in nine of ten, but about one magnetic run in fifty ended in another state."}, "notes": ["A learned potential took the relaxation's first steps, and DFT finished it. No distortion of lower symmetry was looked for, except any that an order of spins or orbitals brings, so the crystal may be unstable against one.", "The hull is built from a list of measured and predicted phases of these elements, in the same method. Most of those were relaxed by a learned potential and then loosely by DFT, which in a few left the potential's cell as it was.", "In our tests the cohesive energies of 22 transition metals missed by 0.4 eV per atom on average, and a compound carries its elements' errors in proportion.", "The states at the Fermi level are averaged over about 0.1 eV.", "A label such as N1 counts that element's sites, in the structure's order.", "The formation energy is relative to bcc Nb, black P (measured enthalpies usually start from red P or else from white P, which lies higher) and N₂ molecules.", "Our list of phases has no other structure of this formula, so none was compared."], "structure": {"cell": {"a": 2.805, "b": 5.462, "c": 9.004}, "sites": [["Nb", "2a", 0, 0, 0], ["P", "2b", 0.5, 0, 0.3355], ["N", "2a", 0, 0, 0.2287], ["N", "4e", 0.5, 0.2484, 0.4304]], "relaxed_in": "r²SCAN", "before_relaxation": {"source": "a calculated one from the Alexandria database", "space_group": "Amm2", "cell": {"a": 2.831, "b": 5.5, "c": 9.08}, "sites": [["Nb", "2a", 0, 0, 0], ["P", "2b", 0.5, 0, 0.3351], ["N", "2a", 0, 0, 0.2287], ["N", "4e", 0.5, 0.2483, 0.4299]]}}, "values": {"formation_energy_eV_per_atom": -0.731, "energy_above_hull_meV_per_atom": 61, "cohesive_energy_eV_per_atom": 5.57, "band_gap_eV": 0.0, "states_at_fermi_level_per_eV_per_atom": 0.14, "unenhanced_sommerfeld_coefficient_mJ_per_K2_per_mol_of_atoms": 0.34, "density_g_per_cm3": 3.99, "volume_Å3_per_atom": 13.79, "magnetic_order": "none", "dimensions_of_bonding": 3, "is_polar": true, "nearest_neighbours_Å": {"P–N": 1.6, "Nb–N": 2.06}, "neighbours": {"Nb": "5 N at 2.06 Å and 2 Nb at 2.80 Å [NbN₅ square pyramid]", "P": "4 N (2 at 1.60 and 2 at 1.70 Å)", "N1": "2 P at 1.70 Å (111° apart) and 1 Nb at 2.06 Å", "N2": "1 P at 1.60 Å and 2 Nb at 2.06 Å"}, "lowest_mixture_of_other_formulas": [{"formula": "P3N5", "space_group": "C2/c", "share_of_atoms": 0.533, "formation_energy_eV_per_atom": -0.421, "structure_is_from": "the Materials Project"}, {"formula": "Nb5N6", "space_group": "P6_3/mcm", "share_of_atoms": 0.314, "formation_energy_eV_per_atom": -1.285, "structure_is_from": "the Materials Project"}, {"formula": "Nb3N5", "space_group": "Cmcm", "share_of_atoms": 0.152, "formation_energy_eV_per_atom": -1.075, "structure_is_from": "the Materials Project"}], "energy_above_that_mixture_meV_per_atom": 61}, "notes_on_the_results": {"notes": ["Through its 5 N, Nb shares edges with 2 Nb, and corners with 6 P. Through its 4 N, P shares corners with 6 Nb and 2 P (P–N–P 111°).", "No lower state came from starting with parallel or opposed spins. The first, coarse run had moments, which died in the relaxation."]}, "run_times": {"relaxation_and_ground_state": ["The learned potential PET-MAD, first guess at the structure, which DFT may not use (5 atoms): 13 s on 4 vCPUs (AMD EPYC).", "r²SCAN single point, 11 runs: from 4 s (5 atoms, 540 k-points, light settings) to 16 s (10 atoms, 240 k-points, spin-polarised, light settings) on 4 vCPUs, summing to 93 s.", "r²SCAN single point, 2 runs (10 atoms, spin-polarised, light settings): 6 s (270 k-points) and 9 s (264 k-points) on 16 vCPUs (AMD EPYC).", "r²SCAN relaxation, 2 runs (5 atoms, 540 k-points, spin-polarised, 6 steps): 13 to 18 s each on 16 vCPUs (AMD EPYC).", "r²SCAN single point with band energies (5 atoms, 600 k-points, bands at 488 k-points): 17 s on 4 vCPUs (Intel Xeon).", "Together these used 20 vCPU-minutes."]}}